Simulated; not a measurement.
{"formula": "Pd2Cu", "space_group": "I4/mmm", "property": "Bader charges", "method": {"name": "r²SCAN, with Bader's analysis of the density", "program": "our DFT code", "known_error": "In our tests on over 100 crystals, our DFT code's and VASP's mean charges of an element differed by 0.01 e in the median, and by about 0.3 e at most, in perchlorates, where our DFT code's match a calculation with all the electrons."}, "notes": ["A Bader charge is not an oxidation state: in a salt it's usually smaller, and in an alloy it also counts how the atoms share the space.", "Our own script averages the atoms' charges, and gives any maximum of the density on a bond between two like atoms of a non-metal or metalloid to those atoms.", "Electrons between the atoms, as in an electride, count as an atom's unless the density has a maximum there."], "structure": {"cell": {"a": 2.733, "c": 11.094}, "sites": [["Pd", "4e", 0, 0, 0.3411], ["Cu", "2a", 0, 0, 0]], "relaxed_in": "r²SCAN", "starting_structure": "a calculated one from the Alexandria database"}, "values": {"mean_charges_e": {"Pd": -0.13, "Cu": 0.26}, "mean_basin_volumes_Å3": {"Pd": 15.2, "Cu": 10.9}}, "ground_state": {"method": "r²SCAN", "program": "our DFT code", "energy_above_hull_meV_per_atom": 0, "magnetic_order": "none"}, "run_times": {"this_property": ["Our DFT code, r²SCAN single point with Bader charges (3 atoms, 5,400 k-points): 13 s on 4 vCPUs (Intel Xeon)."]}}